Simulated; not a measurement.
{"property": "formation energy and charge levels of a defect in a 2D semiconductor or insulator", "host": "monolayer MoSe₂ (2H)", "formula": "MoSe2", "defect": "Pd on a site of Mo beside O on a site of Se", "symbol": "Pd_Mo–O_Se", "series": ["Atoms on a site of Mo, beside O on a site of Se, in monolayer MoSe₂, with what is put in changing", "Monolayers with Pd on the site of a cation beside O on the site of an anion, with the host changing"], "method": "Plane-wave PAW DFT in our DFT code, on a free-standing monolayer that repeats only in its plane, with no symmetry and no vibrations. r²SCAN+rVV10 made 97 rough relaxations in a cell of 48 sites at one k-point, from different sites, remade bonds, random moves and net spins, and from the lowest neutral shapes among 120 relaxations in a learned potential. The search had no starts from the learned potential PET-MAD. In 3,051 other cases its starts gave a neutral form over 0.1 eV (4% of a typical gap) below the other first starts' in 1.0%, and such a form of another defect in 2.4%. That test covered only neutral states. r²SCAN+rVV10 relaxed the lowest few at each charge in the main cell of 108 sites at Γ, and HSE06, which has no dispersion here, relaxed the lowest few of those, and each charge's shape at the next. r²SCAN+rVV10 also tried HSE06's lowest. rev-vdW-DF2 relaxed only r²SCAN+rVV10's lowest, or failing that HSE06's. Each of these three functionals has its own lattice, which is held. Forces were brought under 0.025 eV/Å. The charges from −2 to +2 were tried. The screened hybrid is a single point on HSE06's structure. It is r²SCAN with a share of exact exchange that follows the sheet's calculated screening, from 6% at short range to 100% at long range. Spin–orbit coupling is only in the values that name it, which are single points with any moment along the normal. Each listed charge's lowest state in the main cell was tested by our DFT code's search for lower electronic states. A charged cell is corrected to a lone defect by our own form of the dielectric-slab correction (after Komsa and others, Phys. Rev. X 4, 031044), with r²SCAN+rVV10's static polarisabilities and the far atoms' potentials.", "lab_check_and_known_error": "This kind missed its lab check for levels, sites and ionisation energies, and passed it for the type of doping. The levels were measured by tunnelling in Mo and W dichalcogenides on substrates, while these sheets are free, and are themselves uncertain by 0.1 to 0.35 eV. With spin–orbit shifts added, HSE06's one-electron levels missed 21 measured depths by 0.30 eV on average (14% of the gap, against a mark of 10%), mostly by being shallower, and ordered 87% of clearly different pairs rightly. Its charge transition levels missed 12 by 0.29 eV (15%), the screened hybrid's by 0.27 (14%), and both ordered only 55% rightly. HSE06 had the measured type of doping in 24 of 26 cases, and the site, shape or spin in 10 of 14, some of them measured on thicker crystals, and two hosts' ionisation energies missed by 3% on average. Before doubtful measurements were set aside those were 25 of 29, 10 of 15 and, for three hosts, 6%. No formation energy was checked against a measurement. In r²SCAN+rVV10, and mostly in Mo and W dichalcogenides, a cell about twice as large moved formation energies and levels by 0.02 eV on average (under 1% of the mean energy or gap), though a shallow carrier's can move by 0.2. In that functional VASP repeated 49 formation energies to 0.02 eV on average (0.7% of their mean size), and 99 levels to under 0.01 eV (0.3% of the gap). In 59 cases from across this kind, a search with three times the starts found an HSE06 state that was over 0.1 eV lower (4% of a typical gap) at 10 of 195 charges, by up to 0.85 eV, though at none in a Mo or W dichalcogenide.", "definitions": "A defect counts as named while its guests stay near their sites and no other atom leaves its own by most of a bond. Other defects of the same atoms, such as swaps, weren't searched in full. Charge transition levels are thermodynamic, between the lowest shapes and spins found at each charge, and include the weakly screened energy of charging a sheet in vacuum. Of the band gaps, only the screened hybrid's and G₀W₀'s have that energy too, so a level just beyond another method's edge (a negative depth) can be inside a free sheet's gap. The screened hybrid's depths can be a few tenths of an eV too large, as its gap is mostly wider than G₀W₀'s and lacks spin–orbit coupling. A substrate or a dielectric would narrow the gap, and make donors and acceptors shallower. A carrier spreads over the cell if its mean weight on the outer half of the atoms is over 60% of that on all. A charge that is only such a carrier isn't counted, and a method that doesn't hold a charge has no value for its levels. A defect that is positive at mid-gap acts as a donor, and one that is negative as an acceptor, while a neutral one may still be a deep trap. There two charges are given where a level lies within 0.1 eV, and a neutral defect's spread carrier counts as given up. The screening length is 2π times the in-plane polarisability. One-electron levels are Kohn–Sham eigenvalues above that method's valence band, aligned by the far atoms with no charge correction. They're among the ten bands on either side of the last filled one, less those that spread over the cell. Without spin or spin–orbit coupling each holds two electrons. HSE06's solid reservoirs have r²SCAN+rVV10's cells, which are scaled to its own minimum unless they hold layers, chains or molecules. In a limit that is rich in one of the host's elements, the monolayer sets the other's, and no further compound is considered. A method in which the monolayer is unstable against its elements has no such limits. Heights count from the bent sheet, and nearest atoms are in Å from the defect's middle, with z along the normal. Moments are Hirshfeld's. A small v is a vacancy.", "notes": ["HSE06 suits metals poorly, so its formation energies that rest on metallic Pd are less sure, though the levels don't rest on that. In HSE06, r²SCAN+rVV10 and rev-vdW-DF2 that metal has a cohesion of about 3.0, 4.4 and 4.0 eV an atom.", "Pd_Mo–O_Se(0) is counted, in r²SCAN+rVV10 and the runs that start from it, with a net spin of 0 μB.", "Pd_Mo–O_Se(0) has another spin within 0.05 eV in HSE06, so its spin is undecided.", "Pd_Mo–O_Se(-1) has opposed moments in HSE06, which favours them, so it may be a broken-symmetry stand-in for the true spin state. Its largest moment is 0.6 μB there, and 0.5 in r²SCAN+rVV10.", "Pd_Mo–O_Se(-2) has opposed moments in HSE06, which favours them, so it may be a broken-symmetry stand-in for the true spin state. Its largest moment is 0.6 μB there, and 0.0 in r²SCAN+rVV10, where a search found a state only 12 meV lower, probably with moments.", "In HSE06 the level to the charge +2 lies well inside the valence band, and isn't listed."], "host_values": {"lattice_constants_Å": {"HSE06": [3.281], "r²SCAN+rVV10": [3.304], "rev-vdW-DF2": [3.304]}, "bonds_in_HSE06_Å": {"Mo–Se": [2.51]}, "band_gap_eV": {"HSE06": 1.98, "screened hybrid": 2.44, "r²SCAN+rVV10": 1.57, "rev-vdW-DF2": 1.49, "r²SCAN+rVV10 with spin–orbit coupling": 1.46, "G₀W₀ from r²SCAN, on HSE06's structure": 2.18}, "valence_band_from_the_vacuum_eV": {"HSE06": -5.72, "screened hybrid": -5.99, "r²SCAN+rVV10": -5.58, "rev-vdW-DF2": -5.53, "r²SCAN+rVV10 with spin–orbit coupling": -5.48}, "static_screening_length_in_r²SCAN+rVV10_Å": 49.5, "carriers_trapped_by_the_perfect_sheet": {"about": "In the same cells and methods, the sheet with no defect was searched for a pair of holes or of electrons that traps itself, from joined atoms and broken bonds, and in HSE06 for a single carrier, from a few distortions. A positive depth means that they are lower trapped than in the band, and a negative one that the state is metastable. No barrier to trapping was calculated, and none of this was checked against a measurement.", "states": [{"carriers": "an electron", "structure_in_HSE06": "No bond is made or broken. The largest moment is 0.53 μB, on Mo.", "transition": "(0/-1)", "below_the_conduction_band_eV": {"HSE06": -0.29, "screened hybrid": -0.07}}]}, "formation_energy_eV_per_formula_unit": {"HSE06": -2.31, "r²SCAN+rVV10": -2.05, "rev-vdW-DF2": -1.85}}, "formation_energy_when_neutral_eV": {"caution": "Some of these results are doubtful; see the notes after them.", "from fcc Pd, O₂ gas, bcc Mo and solid Se (P3_121)": {"HSE06": 2.62, "r²SCAN+rVV10": 2.16, "rev-vdW-DF2": 1.94}, "on the two limits": "They are lower bounds, since a guest's own compounds with the host's elements may form first, which can raise them by several eV.", "Mo-rich, with Pd from fcc Pd and O from O₂ gas": {"HSE06": 1.46, "r²SCAN+rVV10": 1.14, "rev-vdW-DF2": 1.02}, "Se-rich, with Pd from fcc Pd and O from O₂ gas": {"HSE06": 0.31, "r²SCAN+rVV10": 0.12, "rev-vdW-DF2": 0.09}, "notes_on_the_results": {"caution": ["At the charge 0, r²SCAN+rVV10 has another shape or spin than HSE06, and rev-vdW-DF2 starts from that."]}}, "energy_to_part_it_into_its_two_neutral_defects_eV": {"HSE06": 0.3, "r²SCAN+rVV10": 0.26, "rev-vdW-DF2": 0.28}, "charge_with_the_Fermi_level_at_mid_gap": {"HSE06": "0", "screened hybrid": "0", "r²SCAN+rVV10": "0", "rev-vdW-DF2": "0"}, "charges_stable_within_the_gap": {"HSE06": [1, 0, -1], "screened hybrid": [1, 0, -1]}, "charge_transition_levels": [{"transition": "(+1/0)", "caution": "Some of these results are doubtful; see the notes after them.", "from_the_vacuum_eV": {"HSE06": -5.3, "screened hybrid": -5.3, "r²SCAN+rVV10": -5.33, "rev-vdW-DF2": -5.33, "r²SCAN+rVV10 with spin–orbit coupling": -5.32}, "above_the_valence_band_eV": {"HSE06": 0.42, "screened hybrid": 0.69, "r²SCAN+rVV10": 0.25, "rev-vdW-DF2": 0.2, "r²SCAN+rVV10 with spin–orbit coupling": 0.16}, "below_the_conduction_band_eV": {"HSE06": 1.55, "screened hybrid": 1.75, "r²SCAN+rVV10": 1.32, "rev-vdW-DF2": 1.29, "r²SCAN+rVV10 with spin–orbit coupling": 1.3}, "notes_on_the_results": {"caution": ["At the charge 0, r²SCAN+rVV10 has another shape or spin than HSE06, and rev-vdW-DF2 starts from that."]}}, {"transition": "(0/-1)", "caution": "Some of these results are doubtful; see the notes after them.", "from_the_vacuum_eV": {"HSE06": -4.42, "screened hybrid": -4.39, "r²SCAN+rVV10": -4.42, "rev-vdW-DF2": -4.4, "r²SCAN+rVV10 with spin–orbit coupling": -4.41}, "above_the_valence_band_eV": {"HSE06": 1.31, "screened hybrid": 1.6, "r²SCAN+rVV10": 1.16, "rev-vdW-DF2": 1.13, "r²SCAN+rVV10 with spin–orbit coupling": 1.07}, "below_the_conduction_band_eV": {"HSE06": 0.67, "screened hybrid": 0.84, "r²SCAN+rVV10": 0.41, "rev-vdW-DF2": 0.36, "r²SCAN+rVV10 with spin–orbit coupling": 0.39}, "notes_on_the_results": {"caution": ["At the charge 0, r²SCAN+rVV10 has another shape or spin than HSE06, and rev-vdW-DF2 starts from that."]}}, {"transition": "(-1/-2)", "from_the_vacuum_eV": {"HSE06": -3.51, "screened hybrid": -3.5, "r²SCAN+rVV10": -3.53, "rev-vdW-DF2": -3.6, "r²SCAN+rVV10 with spin–orbit coupling": -3.53}, "above_the_valence_band_eV": {"HSE06": 2.21, "screened hybrid": 2.48, "r²SCAN+rVV10": 2.05, "rev-vdW-DF2": 1.93, "r²SCAN+rVV10 with spin–orbit coupling": 1.95}, "below_the_conduction_band_eV": {"HSE06": -0.24, "screened hybrid": -0.05, "r²SCAN+rVV10": -0.48, "rev-vdW-DF2": -0.44, "r²SCAN+rVV10 with spin–orbit coupling": -0.49}, "notes_on_the_results": {"caution": ["In HSE06 and the screened hybrid the perfect sheet's own level for trapped electrons is deeper than this one or within 0.2 eV of it, so in this step the defect holds them little better, if at all."]}}], "agreement_of_the_methods": "HSE06, r²SCAN+rVV10 and rev-vdW-DF2 agree on the sign of the formation energy from the elements, and span 0.68 eV, or 26% of the largest. HSE06, screened hybrid, r²SCAN+rVV10 and rev-vdW-DF2 agree on its charge at mid-gap. From the vacuum, the 4 functionals' (+1/0) levels span 0.03 eV, or 2% of HSE06's gap. From the vacuum, the 4 functionals' (0/-1) levels span 0.03 eV, or 2% of HSE06's gap. From the vacuum, the 4 functionals' (-1/-2) levels span 0.10 eV, or 5% of HSE06's gap.", "states": [{"charge": 1, "method": "HSE06", "net_spin_μB": 1, "structure": "One Pd lies 0.23 Å along the normal and 0.45 Å sideways from a site of Mo, with 5 Se at 2.41, 2.43, 2.46, 2.49 and 2.69 Å and 4 Mo at 2.94, 3.01, 3.24 and 3.48 Å. One O lies 0.56 Å inwards and 0.37 Å sideways from a site of Se, with 2 Mo at 1.91 and 1.98 Å. The two sites are 2.51 Å apart. The Pd and the O are 3.02 Å apart.", "largest_moments_μB": ["Mo 0.46", "Mo 0.39", "Mo 0.10", "Mo -0.06", "Mo -0.05"], "Bader_charges_e": ["Pd +0.08", "O -1.03"], "one_electron_levels_in_the_gap_eV": {"HSE06": ["0.14: up, filled, 65% on Mo, 30% on Se", "1.10: up, empty, 56% on Mo, 34% on Se, 7% on Pd", "1.27: up, empty, 52% on Mo, 34% on Se, 12% on Pd", "1.68: up, empty, 53% on Se, 26% on Mo, 20% on Pd", "1.82: up, empty, 61% on Mo, 32% on Se, 6% on Pd", "1.10: down, empty, 61% on Mo, 31% on Se, 6% on Pd", "1.22: down, empty, 47% on Mo, 41% on Se, 11% on Pd", "1.47: down, empty, 62% on Mo, 29% on Se, 7% on Pd", "1.75: down, empty, 62% on Se, 24% on Pd, 14% on Mo"], "r²SCAN+rVV10 with spin–orbit coupling": ["0.11: filled", "0.60 (×2): empty", "0.74: empty", "0.79: empty", "0.92: empty", "1.10: empty", "1.16: empty", "1.30: empty"]}, "charge_correction_eV": 0.7, "nearest_atoms": ["Pd -0.06 -1.35 -0.30", "O 0.06 1.35 1.05", "Mo -1.40 1.98 0.01", "Mo 1.60 1.99 -0.01", "Se 1.62 -1.78 1.48", "Se -1.81 -2.00 -1.84", "Se 1.79 -1.90 -1.78", "Se -1.63 -1.89 1.52", "Se 0.08 0.92 -1.73", "Mo -1.67 -3.81 -0.11", "Mo 1.72 -3.76 -0.10", "Se 1.67 3.85 1.67", "Se -1.57 3.85 1.67", "Se -3.11 0.97 1.61", "Se 3.26 1.00 1.63", "Mo -3.27 -0.96 -0.05", "Mo 3.37 -0.88 -0.05", "Mo 0.05 4.80 -0.01", "Se 0.04 -4.74 -1.72", "Se 0.03 -4.68 1.55"]}, {"charge": 0, "method": "HSE06", "net_spin_μB": 2, "structure": "One Pd lies 0.20 Å along the normal and 0.50 Å sideways from a site of Mo, with 5 Se at 2.42 (×2), 2.45 (×2) and 2.79 Å and 4 Mo at 2.92 (×2) and 3.42 (×2) Å. One O lies 0.59 Å inwards and 0.34 Å sideways from a site of Se, with 2 Mo at 1.94 Å. The two sites are 2.51 Å apart. The Pd and the O are 3.03 Å apart.", "largest_moments_μB": ["Mo 0.55", "Mo 0.53", "Mo 0.35", "Mo 0.34", "Se 0.14", "Pd 0.10", "Mo -0.06"], "Bader_charges_e": ["Pd +0.11", "O -1.04"], "one_electron_levels_in_the_gap_eV": {"HSE06": ["0.27: up, filled, 60% on Mo, 34% on Se, 5% on Pd", "0.44: up, filled, 59% on Mo, 33% on Se, 5% on Pd", "1.41: up, empty, 52% on Mo, 34% on Se, 12% on Pd", "1.66: up, empty, 73% on Mo, 25% on Se", "1.37: down, empty, 65% on Mo, 29% on Se", "1.43: down, empty, 43% on Mo, 43% on Se, 13% on Pd", "1.75: down, empty, 68% on Mo, 25% on Se"], "r²SCAN+rVV10 with spin–orbit coupling": ["0.34 (×2): filled", "0.88 (×2): empty", "1.04 (×2): empty", "1.38 (×2): empty"]}, "nearest_atoms": ["Pd 0.00 -1.37 -0.27", "O 0.00 1.37 1.03", "Mo 1.51 2.03 -0.01", "Mo -1.51 2.03 -0.01", "Se 1.64 -1.77 1.50", "Se -1.64 -1.78 1.50", "Se 1.81 -1.88 -1.79", "Se -1.81 -1.88 -1.79", "Se 0.00 0.99 -1.76", "Mo -1.71 -3.73 -0.09", "Mo 1.71 -3.73 -0.09", "Se -1.62 3.89 1.66", "Se 1.62 3.89 1.66", "Se 3.18 1.04 1.61", "Se -3.18 1.04 1.61", "Mo -3.37 -0.87 -0.05", "Mo 3.37 -0.87 -0.06", "Se 0.00 -4.67 -1.71", "Mo 0.00 4.84 -0.01", "Se 0.00 -4.61 1.55"], "next_states_found": [{"higher_by_eV": {"HSE06": 0.0}, "net_spin_μB": 0, "structure": "One Pd lies 0.22 Å along the normal and 0.52 Å sideways from a site of Mo, with 5 Se at 2.42 (×2), 2.45 (×2) and 2.73 Å and 4 Mo at 2.92 (×2) and 3.42 (×2) Å. One O lies 0.58 Å inwards and 0.32 Å sideways from a site of Se, with 2 Mo at 1.94 Å. The two sites are 2.52 Å apart. The Pd and the O are 3.04 Å apart. Its moments are opposed (a broken-symmetry state), so this isn't a true gap between multiplets."}, {"higher_by_eV": {"HSE06": 0.11}, "net_spin_μB": 0, "structure": "One Pd lies 0.23 Å along the normal and 0.51 Å sideways from a site of Mo, with 5 Se at 2.42 (×2), 2.46 (×2) and 2.69 Å and 3 Mo at 2.89, 2.99 and 3.20 Å. One O lies 0.59 Å inwards and 0.32 Å sideways from a site of Se, with 2 Mo at 1.89 and 1.99 Å. The two sites are 2.51 Å apart. The Pd and the O are 3.02 Å apart."}]}, {"charge": -1, "method": "HSE06", "net_spin_μB": 1, "structure": "One Pd lies 0.20 Å along the normal and 0.57 Å sideways from a site of Mo, with 5 Se at 2.42 (×2), 2.44 (×2) and 2.78 Å and 4 Mo at 2.88 (×2) and 3.46 (×2) Å. One O lies 0.60 Å inwards and 0.33 Å sideways from a site of Se, with 2 Mo at 1.94 Å. The two sites are 2.52 Å apart. The Pd and the O are 3.06 Å apart.", "largest_moments_μB": ["Mo 0.64", "Mo 0.63", "Mo -0.35", "Mo -0.29", "Se 0.13", "Mo 0.10", "Pd 0.05"], "Bader_charges_e": ["Pd +0.12", "O -1.04"], "one_electron_levels_in_the_gap_eV": {"HSE06": ["0.00: up, filled, 56% on Mo, 34% on Se, 10% on O", "0.51: up, filled, 58% on Mo, 35% on Se, 5% on Pd", "0.55: up, filled, 59% on Mo, 36% on Se, 5% on Pd", "1.61: up, empty, 49% on Mo, 37% on Se, 13% on Pd", "0.05: down, filled, 53% on Mo, 37% on Se, 7% on O", "0.60: down, filled, 66% on Mo, 29% on Se", "1.54: down, empty, 51% on Mo, 34% on Se, 12% on Pd", "1.69: down, empty, 59% on Mo, 32% on Se"], "r²SCAN+rVV10 with spin–orbit coupling": ["0.01 (×2): filled", "0.53: filled", "0.59: filled", "0.62: filled", "1.11 (×2): empty", "1.18: empty"]}, "charge_correction_eV": 0.73, "nearest_atoms": ["Pd 0.00 -1.39 -0.27", "O 0.00 1.39 1.02", "Mo 1.50 2.07 0.00", "Mo -1.52 2.07 0.00", "Se -1.65 -1.74 1.48", "Se 1.65 -1.74 1.48", "Se 1.83 -1.85 -1.80", "Se -1.83 -1.85 -1.79", "Se -0.01 0.98 -1.72", "Mo 1.73 -3.70 -0.10", "Mo -1.73 -3.69 -0.10", "Se -1.62 3.93 1.67", "Se 1.62 3.94 1.67", "Se 3.18 1.07 1.62", "Se -3.19 1.07 1.62", "Mo 3.41 -0.84 -0.06", "Mo -3.41 -0.83 -0.06", "Se 0.00 -4.63 -1.71", "Mo 0.00 4.89 -0.01", "Se 0.00 -4.57 1.54"], "next_states_found": [{"higher_by_eV": {"HSE06": 0.18}, "net_spin_μB": 3, "structure": "One Pd lies 0.11 Å along the normal and 0.53 Å sideways from a site of Mo, with 5 Se at 2.42 (×4) and 3.01 Å and 4 Mo at 2.93 (×2) and 3.40 (×2) Å. One O lies 0.64 Å inwards and 0.34 Å sideways from a site of Se, with 2 Mo at 1.94 Å. The two sites are 2.51 Å apart. The Pd and the O are 2.98 Å apart."}]}, {"charge": -2, "method": "HSE06", "net_spin_μB": 0, "structure": "One Pd lies 0.66 Å sideways from a site of Mo, with 4 Se at 2.41 Å and 4 Mo at 2.85 (×2) and 3.45 (×2) Å. From it, that site's other neighbours are 1 Se at 3.38 Å. One O lies 0.75 Å inwards and 0.29 Å sideways from a site of Se, with 2 Mo at 1.92 Å. The two sites are 2.51 Å apart. The Pd and the O are 2.97 Å apart.", "largest_moments_μB": ["Mo 0.62", "Mo 0.62", "Mo -0.36", "Mo -0.33", "Mo -0.26", "Mo -0.25", "Pd -0.12"], "Bader_charges_e": ["Pd +0.13", "O -1.03"], "one_electron_levels_in_the_gap_eV": {"HSE06": ["0.16: up, filled, 64% on Se, 27% on Mo, 6% on O", "0.58: up, filled, 59% on Mo, 35% on Se", "0.76: up, filled, 58% on Mo, 36% on Se, 5% on Pd", "1.82: up, empty, 56% on Mo, 30% on Se, 13% on Pd", "0.16: down, filled, 56% on Se, 33% on Mo, 8% on O", "0.72: down, filled, 66% on Mo, 29% on Se", "0.93: down, filled, 47% on Mo, 39% on Se, 13% on Pd", "1.80: down, empty, 66% on Mo, 25% on Se, 7% on O"], "r²SCAN+rVV10 with spin–orbit coupling": ["0.02 (×2): filled", "0.19 (×2): filled", "0.77 (×2): filled", "0.85 (×2): filled", "1.26 (×2): empty"]}, "charge_correction_eV": 2.93, "nearest_atoms": ["Pd 0.00 -1.42 -0.05", "O 0.00 1.42 0.82", "Mo 1.49 2.17 -0.13", "Mo -1.50 2.17 -0.13", "Se -1.74 -1.76 -1.68", "Se 1.72 -1.72 1.62", "Se 1.74 -1.76 -1.68", "Se -1.72 -1.72 1.62", "Se 0.00 1.35 -1.99", "Mo -1.74 -3.67 -0.01", "Mo 1.74 -3.67 -0.01", "Se 3.13 1.16 1.56", "Se -1.61 4.00 1.59", "Se 1.61 4.00 1.59", "Se -3.13 1.16 1.56", "Mo 3.39 -0.79 -0.03", "Mo -3.39 -0.79 -0.03", "Se 0.00 -4.56 -1.63", "Se 0.00 -4.54 1.62", "Mo 0.00 4.98 -0.08"], "next_states_found": [{"higher_by_eV": {"HSE06": 0.12}, "net_spin_μB": 2, "structure": "One Pd lies 0.07 Å along the normal and 0.63 Å sideways from a site of Mo, with 4 Se at 2.42 Å and 4 Mo at 2.88 (×2) and 3.46 (×2) Å. From it, that site's other neighbours are 1 Se at 3.16 Å. One O lies 0.69 Å inwards and 0.30 Å sideways from a site of Se, with 2 Mo at 1.93 Å. The two sites are 2.52 Å apart. The Pd and the O are 3.00 Å apart. Its moments are opposed (a broken-symmetry state), so this isn't a true gap between multiplets."}]}], "lowest_neutral_shapes_of_the_search": [{"method": "r²SCAN+rVV10, roughly, in the small cell", "above_the_lowest_eV": 0.0, "net_spin_μB": 2, "structure": "One Pd lies 0.19 Å along the normal and 0.51 Å sideways from a site of Mo, with 5 Se at 2.43 (×2), 2.46 (×2) and 2.79 Å and 4 Mo at 2.93 (×2) and 3.43 (×2) Å. One O lies 0.58 Å inwards and 0.33 Å sideways from a site of Se, with 2 Mo at 1.95 and 1.97 Å. The two sites are 2.52 Å apart. The Pd and the O are 3.03 Å apart."}, {"method": "r²SCAN+rVV10, roughly, in the small cell", "above_the_lowest_eV": 0.35, "net_spin_μB": 0, "structure": "One Pd lies 0.34 Å along the normal and 0.61 Å sideways from a site of Mo, with 1 O at 2.18 Å, 4 Se at 2.39, 2.45, 2.47 and 2.62 Å and 3 Mo at 2.77, 2.94 and 3.19 Å. From it, that site's other neighbours are 1 Se at 3.41 Å. One O lies 0.74 Å inwards and 0.27 Å sideways from a site of Se, with 2 Mo at 1.98 and 2.02 Å and 1 Pd at 2.18 Å. The two sites are 2.53 Å apart. The Pd and the O are 2.18 Å apart."}, {"method": "r²SCAN+rVV10, roughly, in the small cell", "above_the_lowest_eV": 0.75, "net_spin_μB": 4, "structure": "One Pd lies 0.12 Å along the normal and 0.47 Å sideways from a site of Mo, with 1 O at 2.16 Å, 5 Se at 2.41, 2.49 (×2), 2.80 and 2.86 Å and 3 Mo at 2.86, 3.01 and 3.24 Å. One O lies 0.67 Å inwards and 0.22 Å sideways from a site of Se, with 2 Mo at 2.01 and 2.03 Å and 1 Pd at 2.16 Å. The two sites are 2.53 Å apart. The Pd and the O are 2.16 Å apart."}], "run_times": ["r²SCAN+rVV10 single point in our DFT code (48 atoms): 16 s on 4 vCPUs (AMD EPYC).", "r²SCAN+rVV10 rough relaxations of the search, up to eight in turn, in our DFT code, 22 runs (48 atoms): 89 to 3,043 s each on 4 vCPUs (AMD EPYC 9755).", "relaxations with a learned potential, and not DFT (48 atoms): 3 s on one shared H100.", "r²SCAN+rVV10 single point in our DFT code, 7 runs (108 atoms): 47 to 326 s each on 16 vCPUs (AMD EPYC, AMD EPYC 9755).", "r²SCAN+rVV10 relaxation in our DFT code, 13 runs (108 atoms): 210 to 671 s each on 16 vCPUs (AMD EPYC 9755).", "HSE06 single point in our DFT code (108 atoms): 20 s on one H200.", "HSE06 relaxation in our DFT code, 18 runs (108 atoms): 16 to 56 s each on one H100.", "HSE06 search for a lower electronic state in our DFT code, 5 runs (108 atoms): 62 to 84 s each on one H100.", "r²SCAN+rVV10 search for a lower electronic state in our DFT code, 7 runs (108 atoms): 688 to 2,186 s each on 16 vCPUs (AMD EPYC 9755).", "screened hybrid single point in our DFT code (108 atoms): 43 s on one H200.", "screened hybrid single point with a search for a lower electronic state in our DFT code, 5 runs (108 atoms): 69 to 212 s each on one H100.", "rev-vdW-DF2 single point in our DFT code (108 atoms): 37 s on 16 vCPUs (AMD EPYC).", "rev-vdW-DF2 relaxation with a search for a lower electronic state in our DFT code, 5 runs (108 atoms): 186 to 828 s each on 16 vCPUs (AMD EPYC 9755).", "r²SCAN+rVV10 spin–orbit single point in our DFT code (108 atoms): 20 s on one H200.", "r²SCAN+rVV10 spin–orbit single point with a search for a lower electronic state in our DFT code, 5 runs (108 atoms): 28 to 60 s each on one H100."]}